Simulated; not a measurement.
{"formula": "BaTaN2", "space_group": "Cmce", "property": "orbital make-up of the electronic states", "method": {"name": "r²SCAN, with Löwdin's projections of the states", "program": "our DFT code", "known_error": "In our tests on 61 crystals, our DFT code and VASP agreed within 0.05 eV on a centre and 1 point on a share nine times in ten, but another choice of orbitals often changes a share by 10 to 60% of itself, and typically moves a centre by 0.1 eV, or by 0.3 for an early metal's d and 0.7 for a metal's p."}, "notes": ["Our DFT code projects the states on free atoms' orbitals, made orthogonal by Löwdin's method, and our own script averages over energy, so counts and shares are approximate.", "A shell's centre is the mean energy of the middle 80% of its filled states, over all its element's atoms, and its marks are the means around their 10% and 90% points. Its count includes its share of the bonds, so a formally empty shell has one too.", "What a shell has below the lowest energy that is counted, as in the 2s bands of N, O and F, is left out, so its count can be short.", "Energies are from the valence-band top, and states are counted down to −12 eV, or −17 for Ba 5p. A shell may have gaps between its marks, so its centre is a mean and needn't be a level. Weight in a distant band can pull a mark far out, and the centre too.", "The shares of the highest filled and the lowest empty state are means over any states that are degenerate with them. Those within 0.3 eV can differ, since a flatter band nearby can outweigh that state.", "The rest of the states lies in shells that aren't named, such as most elements' outer s, or in no orbital, as between the atoms. Most metals' empty p shells aren't projected on, so their neighbours' counts and shares take in part of that weight.", "The empty d shell of Ba is projected on for the shares, and not for the counts.", "The d shell of Ba is wide enough to take in part of the neighbours' states, so its weight in the filled states can be too high.", "These states are calculated without spin–orbit coupling, which would split Ba 5p and Ta 5d."], "caution": "The crystal's structure or ground state is in some doubt; see the notes after the results.", "structure": {"cell": {"a": 5.975, "b": 12.8, "c": 7.865}, "sites": [["Ba", "8f", 0, 0.1689, 0.0823], ["Ta", "8f", 0, 0.0636, 0.6512], ["N", "8e", 0.25, 0.3598, 0.25], ["N", "8f", 0, 0.0952, 0.405]], "relaxed_in": "r²SCAN", "starting_structure": "a calculated one from the Open Quantum Materials Database"}, "values": {"filled_shells": {"Ba 5p": {"electrons_per_atom": 6.0, "centre_eV": -14.08, "lower_mark_eV": -15.1, "upper_mark_eV": -13.5}, "Ta 5d": {"electrons_per_atom": 3.0, "centre_eV": -4.57, "lower_mark_eV": -6.0, "upper_mark_eV": -0.7}, "N 2p": {"electrons_per_atom": 4.2, "centre_eV": -4.47, "lower_mark_eV": -5.9, "upper_mark_eV": -3.2}}, "shares_within_0.3_eV_of_the_valence_band_top_percent": {"Ta 5d": 55, "Ba 5d": 23, "N 2p": 9, "the rest": 14}, "shares_within_0.3_eV_of_the_conduction_band_bottom_percent": {"Ta 5d": 48, "Ba 5d": 26, "N 2p": 17, "the rest": 9}, "shares_of_the_highest_filled_state_percent": {"Ta 5d": 69, "Ba 5d": 13, "N 2p": 9, "the rest": 9}, "shares_of_the_lowest_empty_state_percent": {"Ta 5d": 66, "N 2p": 15, "Ba 5d": 15, "the rest": 4}}, "ground_state": {"method": "r²SCAN", "program": "our DFT code", "energy_above_hull_meV_per_atom": 82, "magnetic_order": "none"}, "notes_on_the_results": {"notes": ["The highest energy at which Ba 5p holds most of the states is −13.41 eV, and the next band begins 7.10 eV above that.", "The remaining notes are on the crystal's structure and ground state.", "In r²SCAN, a gap as narrow as this crystal's is often half the real one, or less."]}, "run_times": {"this_property": ["Our DFT code, r²SCAN single point with density of states, 2 runs (16 atoms, 144 k-points, 700-point k-mesh for the density of states): 25 to 26 s each on 16 vCPUs (AMD EPYC).", "Of these, the runs added for the analysis of the shells (methods run: r²SCAN) used 6.7 vCPU-minutes.", "Of these, the runs added for the analysis of the band edges (methods run: r²SCAN) used 6.9 vCPU-minutes.", "A calculation may also rest on runs that weren't added for it."]}}